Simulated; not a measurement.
{"formula": "SrMg2ZnIn", "space_group": "I4mm", "property": "optical response and colour of a metal", "method": {"name": "r²SCAN", "program": "dft", "known_error": "In our tests on 21 metals, its reflectance near 633 nm missed the measured one by 4 percentage points in the median, but by 19 to 28 in copper, TiN and AuAl₂, and in an earlier test by 38 in VN."}, "notes": ["The spectrum is that of independent particles, without local fields or spin–orbit coupling. The free electrons' damping isn't calculated, but taken as 0.1 eV. The transitions between bands are smeared by 0.1 eV, and their lifetimes, which would smooth peaks and dips, are left out.", "A reflectance is a flat surface's at normal incidence, and the colour is that of its mirror reflection in daylight. They and ε are means over polarisations. The film is free-standing and has that mean ε, and the sunlight is AM1.5G. The sphere is far smaller than the wavelength, and a value for a range is a mean over photon energy. The dip is the lowest clear local minimum from 390 to 750 nm, and its place is only rough.", "The lowest plasmon is taken as the first energy at which ε₁ rises through zero with an ε₂ under 2, or under 5 if that zero is sharp. The strongest peak of energy loss can lie far higher. Over 8 eV ε₁ often grazes zero, so the plasmon can be many eV wide, and another zero could have counted. Its energy hasn't been tested against measurement."], "structure": {"cell": {"a": 4.577, "c": 12.431}, "sites": [["Sr", "2a", 0, 0, 0], ["Mg", "4b", 0, 0.5, 0.2395], ["Zn", "2a", 0, 0, 0.6077], ["In", "2a", 0, 0, 0.3912]], "relaxed_in": "r²SCAN", "starting_structure": "a calculated one from the Open Quantum Materials Database"}, "values": {"unscreened_plasma_energy_of_free_electrons_eV": 5.96, "least_unscreened_plasma_energy_over_polarisations_eV": 5.89, "polarisation_of_plasmon_and_onset": "none, as they are those of the mean ε", "lowest_plasmon_eV": 10.75, "interband_onset_eV": null, "reflectance_percent": {"450 nm": 50, "550 nm": 66, "633 nm": 69, "650 nm": 69}, "permittivity_at_633_nm": {"ε1": -12, "ε2": 15}, "dip_in_reflectance": {"wavelength_nm": 440, "reflectance_percent": 49}, "interband_ε2": {"0.5 eV": 37, "0.75 eV": 19, "1 eV": 14, "1.25 eV": 13, "1.5 eV": 13, "2 eV": 13, "3 eV": 9.4, "5 eV": 2.9}, "plasmonic_quality_−ε1/ε2_at_633_nm": 0.83, "colour_CIELAB": {"L*": 85, "a*": -3, "b*": 13, "C*": 13}, "sunlight_absorbed_by_an_opaque_piece_percent": 32, "daylight_through_a_10_nm_film_percent": 34, "width_of_hyperbolic_range_eV": 0.0, "absorption_of_a_small_sphere_in_water_um2_per_um3": {"400 to 700 nm": 24, "700 to 1350 nm": 6.3}, "mean_interband_ε2_from_800_to_2500_nm": 17}, "ground_state": {"method": "r²SCAN", "program": "dft", "energy_above_hull_meV_per_atom": 34, "magnetic_order": "none"}, "notes_on_the_results": {"notes": ["The free electrons' plasma energy is 5.96 eV (5.9 across c and 6.1 along c). With the transitions between bands, the lowest plasmon lies at 10.75 eV, where the mean ε₁ rises through zero and ε₂, with the free electrons' part, is 0.24.", "Up to 8 eV, the mean ε₂ of the transitions between bands has local peaks of 23 at 1.7 eV and 9.3 at 3.1 eV. It is already over 1 at 0.3 eV, the lowest energy that is looked at, so no onset is given. A clear window, in which it stays under 1 just above the plasmon, is looked for only where the plasmon lies under 5 eV.", "The absorption of a small sphere of it in water has no strong, clear peak between 0.5 and 5 eV, but rises to 183 μm² per μm³ by 5 eV. The sphere's plasmon needs ε₁ near −3.5 and a small ε₂."]}, "run_times": {"this_property": ["r²SCAN single point with independent-particle optics (5 atoms, 512 k-points, 71 bands, k·p interpolation between the k-points): 48 s on 4 vCPUs (AMD EPYC)."]}}